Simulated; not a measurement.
{"formula": "C23H14O3", "space_group": "P-1", "property": "relaxed structure and formation energy", "method": {"name": "r²SCAN+rVV10", "program": "dft", "known_error": "On molecular and organic crystals with hydrogen in our tests, none with a Hubbard U, it put 14 formation energies 0.1 eV per atom below their measured enthalpies, and made volumes 5% too small, on average. Its competing phases and elements may have used any of our builds. Put on one zero, their energies agreed within 0.13 meV per atom in nine of ten, but about one magnetic run in fifty ended in another state."}, "notes": ["The hull is built from a list of measured and predicted phases of these elements, in the same method. Most of those were relaxed by a learned potential and then loosely by DFT, which in a few left the potential's cell as it was.", "The formation energy leaves out zero-point energy, which matters with so much hydrogen.", "The cohesive energy is relative to free atoms, and not to free molecules.", "An organic compound can lie far above the hull and still keep, since its bonds change only over high barriers.", "The groups are judged by their atoms' distances, and leave out bonds to metals.", "A label such as C1 counts that element's sites, in the structure's order.", "The formation energy is relative to graphite, H₂ molecules and O₂ molecules.", "Our list of phases has no other structure of this formula, so none was compared.", "In a crystal of molecules, the gap in r²SCAN+rVV10 was typically 35 to 45% narrower than by G₀W₀ in our tests."], "values": {"formation_energy_eV_per_atom": -0.069, "energy_above_hull_meV_per_atom": 235, "cohesive_energy_eV_per_atom": 5.53, "band_gap_eV": 2.23, "gap_is_direct": false, "least_direct_gap_eV": 2.26, "density_g_per_cm3": 1.42, "volume_Å3_per_atom": 9.88, "magnetic_order": "none", "covalent_groups_of_non_metals_per_formula_unit": {"C23H14O3": 1}, "dimensions_of_bonding": 0, "is_polar": false, "nearest_neighbours_Å": {"C–H": 1.08, "C–O": 1.22, "C–C": 1.35}, "neighbours": {"C1, C2, C3, C4, C5, C6, C8, C9, C15, C17, C18, C21, C22 and C23": "1 H at 1.08 to 1.09 Å and 2 C at 1.38 to 1.40 Å (C–C–C 117 to 121°)", "C7, C10, C11, C14, C16 and C20": "3 C at 1.35 to 1.52 Å", "C12, C13 and C19": "1 O at 1.22 Å and 2 C at 1.47 to 1.52 Å", "H1, H2, H3, H4, H5, H6, H7, H8, H9, H10, H11, H12, H13 and H14": "1 C at 1.08 to 1.09 Å", "O1, O2 and O3": "1 C at 1.22 Å"}, "lowest_mixture_of_other_formulas": [{"formula": "C", "share_of_atoms": 0.525}, {"formula": "CH4", "space_group": "I-43m", "share_of_atoms": 0.25, "formation_energy_eV_per_atom": -0.258, "structure_is_from": "the Materials Project"}, {"formula": "H2O", "space_group": "R-3", "share_of_atoms": 0.225, "formation_energy_eV_per_atom": -1.067, "structure_is_from": "the Materials Project"}], "energy_above_that_mixture_meV_per_atom": 235}, "structure": {"cell": {"a": 9.208, "b": 9.585, "c": 10.153, "alpha": 63.21, "beta": 81.57, "gamma": 84.43}, "sites": [["C", "2i", 0.0222, 0.1184, 0.1858], ["C", "2i", 0.0665, 0.1257, 0.6189], ["C", "2i", 0.0636, 0.847, 0.4453], ["C", "2i", 0.0876, 0.99, 0.7479], ["C", "2i", 0.0933, 0.6186, 0.2066], ["C", "2i", 0.1137, 0.4914, 0.1741], ["C", "2i", 0.1534, 0.0908, 0.2493], ["C", "2i", 0.1729, 0.955, 0.3804], ["C", "2i", 0.1891, 0.7419, 0.1366], ["C", "2i", 0.2271, 0.4898, 0.0663], ["C", "2i", 0.2568, 0.3512, 0.0399], ["C", "2i", 0.2757, 0.4801, 0.755], ["C", "2i", 0.2736, 0.2004, 0.1801], ["C", "2i", 0.2898, 0.3511, 0.9057], ["C", "2i", 0.3041, 0.7389, 0.032], ["C", "2i", 0.3207, 0.4105, 0.65], ["C", "2i", 0.3216, 0.6153, 0.9948], ["C", "2i", 0.3253, 0.481, 0.4965], ["C", "2i", 0.3407, 0.2079, 0.8889], ["C", "2i", 0.3694, 0.2549, 0.7275], ["C", "2i", 0.386, 0.3938, 0.422], ["C", "2i", 0.4329, 0.1686, 0.6537], ["C", "2i", 0.442, 0.2409, 0.4993], ["H", "2i", 0.0041, 0.6206, 0.2885], ["H", "2i", 0.0057, 0.2239, 0.0849], ["H", "2i", 0.0399, 0.3949, 0.2292], ["H", "2i", 0.0807, 0.7425, 0.5464], ["H", "2i", 0.1522, 0.2101, 0.5667], ["H", "2i", 0.1891, 0.9682, 0.797], ["H", "2i", 0.1752, 0.8404, 0.1631], ["H", "2i", 0.2739, 0.9357, 0.4299], ["H", "2i", 0.2866, 0.6012, 0.4367], ["H", "2i", 0.3791, 0.8344, 0.9792], ["H", "2i", 0.3923, 0.4453, 0.3019], ["H", "2i", 0.411, 0.6143, 0.9129], ["H", "2i", 0.4743, 0.0496, 0.7142], ["H", "2i", 0.4908, 0.1788, 0.4363], ["O", "2i", 0.2342, 0.6154, 0.7207], ["O", "2i", 0.3542, 0.077, 0.9894], ["O", "2i", 0.3887, 0.1829, 0.2334]], "relaxed_in": "r²SCAN+rVV10", "before_relaxation": {"source": "a measured one from the Crystallography Open Database", "space_group": "P-1", "cell": {"a": 9.589, "b": 9.715, "c": 10.314, "alpha": 62.93, "beta": 81.41, "gamma": 84.97}, "sites": [["C", "2i", 0.0357, 0.1128, 0.1855], ["C", "2i", 0.0531, 0.1239, 0.6201], ["C", "2i", 0.0684, 0.85, 0.4415], ["C", "2i", 0.0709, 0.9929, 0.748], ["C", "2i", 0.0968, 0.6122, 0.1971], ["C", "2i", 0.1176, 0.4874, 0.166], ["C", "2i", 0.1599, 0.0877, 0.2465], ["C", "2i", 0.1755, 0.9548, 0.3759], ["C", "2i", 0.1879, 0.7336, 0.1312], ["C", "2i", 0.2303, 0.4853, 0.0637], ["C", "2i", 0.261, 0.3469, 0.0379], ["C", "2i", 0.2761, 0.4744, 0.7566], ["C", "2i", 0.2774, 0.1978, 0.1773], ["C", "2i", 0.2906, 0.3463, 0.9062], ["C", "2i", 0.3004, 0.7311, 0.0312], ["C", "2i", 0.3205, 0.4069, 0.6528], ["C", "2i", 0.3206, 0.6093, 0.9966], ["C", "2i", 0.3257, 0.4777, 0.5008], ["C", "2i", 0.34, 0.206, 0.8879], ["C", "2i", 0.3649, 0.2546, 0.7278], ["C", "2i", 0.38, 0.3922, 0.4279], ["C", "2i", 0.4219, 0.1699, 0.6541], ["C", "2i", 0.4299, 0.2416, 0.5032], ["H", "2i", 0.0204, 0.6142, 0.2634], ["H", "2i", 0.0238, 0.2016, 0.099], ["H", "2i", 0.0566, 0.4047, 0.213], ["H", "2i", 0.0791, 0.7613, 0.5283], ["H", "2i", 0.1249, 0.1953, 0.5754], ["H", "2i", 0.1543, 0.9757, 0.7894], ["H", "2i", 0.1741, 0.8167, 0.1536], ["H", "2i", 0.2585, 0.9364, 0.4184], ["H", "2i", 0.2937, 0.5792, 0.4502], ["H", "2i", 0.3628, 0.8125, 0.987], ["H", "2i", 0.3832, 0.4363, 0.3264], ["H", "2i", 0.3955, 0.61, 0.9276], ["H", "2i", 0.4537, 0.0684, 0.7046], ["H", "2i", 0.4695, 0.1881, 0.4509], ["O", "2i", 0.2345, 0.6064, 0.7238], ["O", "2i", 0.3553, 0.0767, 0.9857], ["O", "2i", 0.3864, 0.18, 0.2312]]}}, "measured": ["Measured at an unlisted temperature: a = 9.589 Å, b = 9.715 Å, c = 10.314 Å, α = 62.93°, β = 81.41° and γ = 84.97° (Chem.Commun., 2014; COD 7112737). The relaxed volume is 6.5% smaller. In the measured cell, the relaxed fractional coordinates put every atom but H within 0.16 Å of its measured place, and every H within 0.35 Å. A measured place of H is often rough, above all where it was found with X-rays, which hardly see H and put it too near the atom that it is bonded to."], "notes_on_the_results": {"notes": ["DFT reaches this structure both by itself and after a learned potential has taken the relaxation's first steps. No distortion of lower symmetry was looked for, except any that an order of spins or orbitals brings, so the crystal may be unstable against one.", "Its volume ends 7% smaller than in the measured structure from which it began. The calculation leaves out thermal and zero-point expansion.", "The strongest bonds, judged by their lengths, form separate C₂₃H₁₄O₃ groups, and the shortest contact between those is H–H at 2.24 Å. Between atoms other than H it is O–O at 2.92 Å.", "No moments survive from a start with parallel spins.", "The band gap is indirect, from the zone-boundary point k = (0.5, 0.5, 0) to the zone-boundary point k = (0.5, 0, 0). The least direct gap lies at the zone-boundary point k = (0.5, 0, 0). Here k is in the reciprocal axes of the conventional cell."]}, "run_times": {"relaxation_and_ground_state": ["The learned potential PET-MAD, first guess at the structure, which DFT may not use (80 atoms): 61 s on 4 vCPUs (AMD EPYC).", "r²SCAN+rVV10 single point, 2 runs (80 atoms, 18 k-points, spin-polarised): 13 to 14 s each on 16 vCPUs (AMD EPYC).", "r²SCAN+rVV10 relaxation, 3 runs (80 atoms): from 19 s (8 k-points, 12 steps) to 35 s (60 k-points, 2 steps) on 16 vCPUs, summing to 85 s.", "r²SCAN+rVV10 single point with band energies, 2 runs (80 atoms, 18 k-points): 27 s (bands at 83 k-points) and 30 s (bands at 52 k-points) on 16 vCPUs.", "Together these used 49 vCPU-minutes."]}}